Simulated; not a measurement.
{"fragment": "SiF", "formula": "SiF", "face": "Mo₃Si(110)", "about": "Part of a network of reactions for the thermal atomic layer deposition of Mo3Si on itself. The slab was cut from the crystal at rev-vdW-DF2's lattice (a = 4.891 Å), and is 6.7 Å thick, with its lowest 44% of atoms held and Si outermost. In rev-vdW-DF2 it had the lowest surface energy of 15 endings of 5 low-index faces that aren't polar, each in its smallest cell, at chemical potentials midway between those of the film's equilibria with its two neighbouring solids. In rev-vdW-DF2's tests of this slab with Cl, CO and an adatom, a finer k-mesh than the energies' moved an energy of adsorption by up to 0.008 eV (0.5%), a wider cell (where the site was the same) by 0.005 eV (0.3%), and more held layers by 0.05 eV (3.1%), where the percentages are of those energies' mean size.", "method": "Plane-wave PAW DFT. rev-vdW-DF2 made the structures and vibrations, from starts that learned potentials proposed, and r²SCAN+rVV10, optB88-vdW and RPBE are single points on those structures. optB88-vdW is close kin to rev-vdW-DF2, so their agreement shows little, and RPBE has no dispersion, so it binds large fragments too weakly. A star marks what is adsorbed. Each fragment is alone in its cell on a clean face, where a film that grows is crowded and rough. Energies are electronic, with no zero-point energy unless they say so. The slab is Mo48Si24, with its lowest 32 atoms held, in a cell of 1.35 nm² by 22.5 Å, with a dipole correction. Its k-mesh is 2×2 shifted for structures and 3×3 shifted for energies, which are extrapolated from a Gaussian smearing of 0.2 eV. Each energy had a search for lower electronic states. rev-vdW-DF2's also tested for a magnet, and the other methods have spin only where it found one. Free molecules and solids were relaxed in rev-vdW-DF2 too, in cells and meshes of their own, and each method has one cutoff for them and the slab. Atoms count as bonded within 1.22 times the sum of their covalent radii plus 0.1 Å, and hollows of different stacking aren't told apart. Wavenumbers are with the slab held still, so by the reduced mass the stretch of a bond to one of its atoms is too low, by up to about half where that atom is much the lighter.", "search": "The learned potential PET-MAD relaxed 40 starts, which were made by docking it at random sites. It then tried 16 changes to the lowest. Another learned potential relaxed 48 more starts. DFT relaxed 2 of the proposed structures.", "known_errors": ["Against 9 binding energies of H, O and small molecules on Ru, Rh and Ir, derived from measurements, the mean absolute error was 0.33 eV (29% of the mean size) in rev-vdW-DF2, 0.49 (43%) in r²SCAN+rVV10, 0.33 (29%) in optB88-vdW and 0.29 (25%) in RPBE. In rev-vdW-DF2, all of them were too strong. RPBE's error is mostly that of NH₃ and two alkanes, which it binds too weakly or not at all. In rev-vdW-DF2, 7 differences between them of over 0.2 eV (0.61 on average) were 25% off, and 100% had the right sign. So rev-vdW-DF2 missed our pass mark (0.2 eV and 25%, with differences under 50% off and 85% right in sign). Trends between faces are barely tested. No measured case had a halogen, a precursor or a large ligand, or was on Mo or a compound.", "A random 75 early fragments were searched again, about three times as hard and from another seed. In rev-vdW-DF2 that found a state over 0.1 eV lower (3% of a mean formation energy) in 6 of them, by at most 0.8 eV. The larger ones among them had had about 50 to 65 starts on PET-MAD, where later ones have 112."], "first_starts_that_became_something_else_on_PET-MAD": {"F* + Si*": 4}, "formation_energy_eV": {"reaction": "HF(g) + SiH4(g) → SiF* + 2.5 H2(g)", "rev-vdW-DF2": -1.69, "r²SCAN+rVV10": -1.74, "optB88-vdW": -1.63, "RPBE": -1.29, "range": "0.45 eV, 28% of their mean size (0.11 eV without RPBE)", "signs": "agree"}, "in_rev-vdW-DF2": {"bonded": "Si to 2 Mo and 2 Si", "bonds_to_the_slab_Å": {"Si2–Mo(s)": [2.49, 2.49], "Si2–Si(s)": [2.49, 2.49]}, "own_bonds_Å": {"F1–Si2": 1.61}, "bader_charge_e": -0.19, "bader_charges_e": {"F1": -0.86, "Si2": 0.67}, "work_function_eV": {"clean": 4.7, "with_it": 4.97}, "d_band_centre_of_the_bonded_atoms_when_clean_eV": -0.28, "largest_move_of_a_slab_atom_Å": 0.11, "wavenumbers_cm-1": "95 107 211 226 256 851", "poses_and_their_eV_above_it_on_the_structures_mesh": [["Si to 2 Mo and 2 Si", 0.0], ["Si to 3 Mo and 3 Si", 0.18]], "structure_Å": "F1 0.00 0.00 2.95; Si2 0.00 0.00 1.34; Mo(s) 0.40 -1.57 -0.55; Mo(s) -0.40 1.57 -0.55; Si(s) -2.00 -0.66 0.02; Si(s) 2.00 0.66 0.02"}, "run_times": ["a search for a fragment's poses with the learned potential PET-MAD (74 atoms): 158 s on 16 vCPUs (AMD EPYC).", "relaxations with a learned potential, and not DFT (74 atoms): 5 s on one shared H100.", "rev-vdW-DF2 relaxation of a slab, 3 runs (72 to 74 atoms): 31 to 105 s each on 16 vCPUs (AMD EPYC).", "rev-vdW-DF2 single point on a slab, with a search for lower electronic states, 3 runs (72 to 74 atoms): 19 to 346 s each on 16 vCPUs (AMD EPYC).", "r²SCAN+rVV10 single point on a slab, with a search for lower electronic states, 2 runs (72 to 74 atoms): 95 to 169 s each on 16 vCPUs (AMD EPYC).", "optB88-vdW single point on a slab, with a search for lower electronic states, 2 runs (72 to 74 atoms): 30 to 51 s each on 16 vCPUs (AMD EPYC).", "RPBE single point on a slab, with a search for lower electronic states, 2 runs (72 to 74 atoms): 39 to 57 s each on 16 vCPUs (AMD EPYC).", "rev-vdW-DF2 force constants of an adsorbate by finite differences in the DFT code (74 atoms): 233 s on 16 vCPUs (AMD EPYC)."]}